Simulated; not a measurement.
{"what": "the Si 2p and O 1s XPS lines at a defect", "defect": "a vacancy of O", "place": "5.2 Å into the amorphous SiO₂ from interface 1, Si(001) under SiO₂", "stack": "SiO₂ on Si(001) (model 2)", "series": ["XPS lines: the O vacancy in a stack of SiO₂ on Si(001) (model 2), by its depth at interface 1, Si(001) under SiO₂"], "model": "The clean cell has 257 atoms and is 12.2 × 12.2 Å in the plane. It repeats 18 Å of Si and 12 Å of amorphous SiO₂, with no vacuum. In the plane the Si has r²SCAN's lattice constant (a = 5.444 Å). The film is one small, fully bonded network of about 2.2 g/cm³, which stands in for the glass. The channel's atoms with one, two and three bonds to O number 5, 4 and 3 at interface 1, and 3, 4 and 5 at interface 2. The cell is one of 48 networks that were annealed by switching bonds under a model of springs, with six H atoms on chosen sorts of site. The learned potential PET-MAD relaxed the lowest, and r²SCAN chose among eight for a low energy, a clean gap, a small field in the channel and a usual density. The cell was aged until 47 anneals and pushes with PET-MAD proposed nothing that r²SCAN put 0.01 eV lower. r²SCAN then relaxed its atoms and its period. A real interface has many local structures, and this is only one.", "method": "XPS binding energies by ΔSCF in VASP 6.6.1, with plane waves to 420 eV and PAW potentials, in the screened hybrid HSE06, the meta-GGA r²SCAN and the GGA PBEsol, each self-consistent. A binding energy is the total energy with one core electron taken from one atom, less the ground state's, with the atoms held. The valence electrons relax about the hole. The hole is spherical and has no spin, and the other core electrons are frozen, so there are no multiplets, spin–orbit splittings, satellites or widths. The structures were relaxed beforehand in our DFT code's HSE06. The runs have the one k-point (¼, ¼, ¼). The electron leaves the cell, and the hole's periodic images are removed by this study's own solution of Komsa and Pasquarello's model, with the layers' calculated optical permittivities. That leaves a lone hole at its nearest interface, with the thick layer on each side going on for ever, and with any layer of under 8.5 Å between them as it is. No layer has free carriers. The defect has the lowest form that a search found near its site, from starts that were built by rule or proposed by learned potentials. It's named as it was built, and its bonds show what it became. Only a few of the added and near atoms have a hole. Most near ones were picked for a bond to an added atom or for the largest change of their potential in our DFT code, so they aren't typical. Each charge has the spin that a search for lower electronic states found in our DFT code, and keeps it with the hole. Of the charges that stayed at the defect, those given are up to three that HSE06 has lowest as the Fermi level crosses the gap of Si, with the one at its top, and the neutral one of a bare O vacancy. None under −4 was tried, and those over +4 only for some impurities and added protons. The defect's own images are removed by that model too, with static permittivities, and its cell is lined up with the clean stack at the far atoms. The PAW files are H, O and Si_GW. VASP's warning from BRMIX comes once, as a charged cell's run starts from neutral atoms' densities, and is harmless there. Where mixing didn't settle, a run went on by direct minimisation, and any error from FEXCP is that first try's.", "known_errors": "Against measurements, this study's HSE06 values (r²SCAN's at metals) were off on average by 0.32 eV (28.4%) in 55 shifts of atoms at interfaces or defects (with the right sign in 50 of the 51 of 0.3 eV or more), 0.33 eV (12.1%) in 16 shifts between layers (with the right sign in 16 of the 16 of 0.3 eV or more) and 0.42 eV (42% of a typical shift of 1 eV) in 38 lines counted from another element's or from a metal's Fermi level. Our marks are 25% with nine right signs in ten for each of the first two groups, and 0.5 eV for the third. By those, the first misses. Without GeO₂'s values, whose miss led us to change Ge's PAW file, the first group was 0.29 eV (26.6%) off, and the first misses. 49 more measured values have no calculated one. A measured peak's assignment to a bonding is itself often inferred, and some were measured on another shell, as Ga's and Ge's 3d. Of the shifts in the first two groups, Si's 36 were 0.20 eV (10.8%) off; O's 12 were 0.50 eV (32.1%) off. As a test of the frozen core, HSE06's shifts between gas molecules were set against all-electron ΔSCF in PySCF: Si 2p was, on average over 5 shifts, 0.26 eV (12%) too large; O 1s was, on average over 15 shifts, 0.02 eV (1%) off. In r²SCAN, a cell of twice the area moved six shifts in three clean stacks by up to 0.04 eV (4% of a shift of 1 eV), and a 4 × 4 mesh of k-points by up to 0.01. A shift between two layers includes this model's interface dipole. Its error can only be judged from the band offsets, which have the functional's own error too. In our DFT code's HSE06 its barrier for holes from Si into amorphous SiO₂, as a mean over its interfaces, is 0.73 eV (16%) under the median of 4 laboratories' measurements. Over this study's defects the size checks average 0.02, 0.03 and 0.07 eV at charges 0, ±1 and ±2 (about 9, 3 and 6% of the initial-state changes), though far-reaching forms have none. At ±3 and ±4, where few have one, the correction for the defect's images averages 0.4 eV (25%). No higher charge has one, so those are the least sure. ", "conventions": "A shift is positive where the binding energy is higher, and counts from a layer's mean line in the clean stack: Si 2p from that of the Si and O 1s from that of the amorphous SiO₂. A mean line is that of the layer's regular inner atoms, with their mean initial state and the mean screening of up to three of them. A shift's initial-state part is that of the core's Kohn–Sham level in the ground state, and its final-state part is the rest, which comes from how the hole is screened. Each binding energy is calculated as a difference from the same line in a gas, and put on an absolute scale by the measured Si 2p at 107.3 eV in SiH₄ (as given in Ozaki, arXiv:1607.05544, 2016) and O 1s at 539.9 eV in H₂O (as given in Huang, J. Chem. Theory Comput., 20, 7990, 2024). A shift uses no measured value. The valence edge of Si is its bulk's, at the layer's middle in the clean stack, in each functional's own bands, and a crystal's includes spin–orbit coupling. Its distance from this cell's last filled level is our DFT code's, with r²SCAN's for PBEsol. A measurement from the Fermi level is higher by that level's height over the edge. An IAO charge is an atom's charge in our DFT code's intrinsic atomic orbitals, in HSE06, without the hole. Atoms keep their numbers in the clean stack. A depth counts from the plane that divides two layers, which an interface's own atoms can lie on either side of. Both interfaces are Si(001) under SiO₂. Added atoms follow the last. A change is an atom's binding energy with the defect, less its own in the clean stack. Places in Å count from the defect's centre, with z across the layers. A size check is what a cell of twice the area, relaxed again, would add to a line's initial-state part, going by the potential at that atom in our DFT code's HSE06. The values don't include it.", "mean_lines_of_the_clean_stack": [{"line": "Si 2p", "layer": "Si", "inner_atoms": 90, "of_which_a_hole_counts_in_the_mean": 1, "shift_eV": "the zero", "Si 2p binding energy from the valence edge of Si, eV": {"HSE06": 99.14, "r²SCAN": 99.29, "PBEsol": 99.61}, "standard_deviation_of_their_initial_state_shifts_in_PBEsol_eV": 0.09, "slope_of_the_layer's_initial_state_shifts_along_z_in_PBEsol_eV_per_nm": -0.01, "part of the line that is screening by the other layers, in the continuum model, eV": 0.02}, {"line": "Si 2p", "layer": "amorphous SiO₂", "inner_atoms": 15, "of_which_a_hole_counts_in_the_mean": 3, "shift_eV": {"HSE06": 4.08, "r²SCAN": 4.19, "PBEsol": 3.8}, "Si 2p binding energy from the valence edge of Si, eV": {"HSE06": 103.22, "r²SCAN": 103.48, "PBEsol": 103.42}, "standard_deviation_of_their_initial_state_shifts_in_PBEsol_eV": 0.16, "slope_of_the_layer's_initial_state_shifts_along_z_in_PBEsol_eV_per_nm": 0.08, "part of the line that is screening by the other layers, in the continuum model, eV": -0.25}, {"line": "O 1s", "layer": "amorphous SiO₂", "inner_atoms": 32, "of_which_a_hole_counts_in_the_mean": 3, "shift_eV": "the zero", "O 1s binding energy from the valence edge of Si, eV": {"HSE06": 532.24, "r²SCAN": 532.57, "PBEsol": 532.74}, "standard_deviation_of_their_initial_state_shifts_in_PBEsol_eV": 0.11, "slope_of_the_layer's_initial_state_shifts_along_z_in_PBEsol_eV_per_nm": 0.08, "part of the line that is screening by the other layers, in the continuum model, eV": -0.23}], "the_same_atoms_in_the_clean_stack": [{"atom": "Si2", "place": "3.9 Å into the amorphous SiO₂ from interface 1", "bonds_angstrom": {"O216": 1.624, "O210": 1.626, "O246": 1.629, "O247": 1.632}, "iao_charge": 1.84, "Si 2p shift, eV": {"HSE06": 4.2, "r²SCAN": 4.3, "PBEsol": 3.92}, "parts_of_PBEsol's_shift_eV": {"initial_state": 1.65, "final_state": 2.27}}, {"atom": "Si148", "place": "5.3 Å into the amorphous SiO₂ from interface 2", "bonds_angstrom": {"O218": 1.595, "O230": 1.621, "O248": 1.622, "O216": 1.624}, "iao_charge": 1.85, "Si 2p shift, eV": {"HSE06": 4.24, "r²SCAN": 4.35, "PBEsol": 3.96}, "parts_of_PBEsol's_shift_eV": {"initial_state": 1.57, "final_state": 2.39}}, {"atom": "O231", "place": "5.0 Å into the amorphous SiO₂ from interface 2", "bonds_angstrom": {"Si144": 1.614, "Si121": 1.617}, "bond_angles_degrees": [124], "iao_charge": -0.92, "O 1s shift, eV": {"HSE06": -0.04, "r²SCAN": -0.05, "PBEsol": -0.05}, "parts_of_PBEsol's_shift_eV": {"initial_state": -0.08, "final_state": 0.03}}], "with_the_defect": [{"charge": "0", "net_spin_moment_mu_B": 0, "Fermi levels at which our DFT code's HSE06 has it lowest of the charges that stayed at the defect, in eV over the valence edge of Si where that layer comes nearest, in a gap of 1.13 eV": [0.0, 1.13], "place": "5.2 Å into the amorphous SiO₂ from interface 1", "new_bonds_angstrom": {"Si2–Si148": 2.49}, "atoms_with_a_hole": [{"atom": "Si2", "which": "1.4 Å from the defect's centre", "place": "4.1 Å into the amorphous SiO₂ from interface 1", "bonds_angstrom": {"O210": 1.638, "O247": 1.649, "O246": 1.651, "Si148": 2.486}, "iao_charge": 1.39, "Si 2p shift, eV": {"HSE06": 3.56, "r²SCAN": 3.61, "PBEsol": 3.31}, "parts_of_PBEsol's_shift_eV": {"initial_state": 1.55, "final_state": 1.76}, "change_eV": {"HSE06": -0.64, "r²SCAN": -0.7, "PBEsol": -0.61}, "parts_of_PBEsol's_change_eV": {"initial_state": -0.1, "final_state": -0.51}, "size_check_eV": 0.02}, {"atom": "Si148", "which": "1.2 Å from the defect's centre", "place": "5.6 Å into the amorphous SiO₂ from interface 2", "bonds_angstrom": {"O218": 1.607, "O230": 1.642, "O248": 1.646, "Si2": 2.486}, "iao_charge": 1.4, "Si 2p shift, eV": {"HSE06": 3.63, "r²SCAN": 3.68, "PBEsol": 3.38}, "parts_of_PBEsol's_shift_eV": {"initial_state": 1.5, "final_state": 1.88}, "change_eV": {"HSE06": -0.61, "r²SCAN": -0.66, "PBEsol": -0.57}, "parts_of_PBEsol's_change_eV": {"initial_state": -0.07, "final_state": -0.5}, "size_check_eV": 0.02}, {"atom": "O231", "which": "3.3 Å from the defect's centre", "place": "5.0 Å into the amorphous SiO₂ from interface 2", "bonds_angstrom": {"Si144": 1.616, "Si121": 1.623}, "bond_angles_degrees": [124], "iao_charge": -0.92, "O 1s shift, eV": {"HSE06": 0.03, "r²SCAN": 0.01, "PBEsol": 0.0}, "parts_of_PBEsol's_shift_eV": {"initial_state": 0.02, "final_state": -0.02}, "change_eV": {"HSE06": 0.07, "r²SCAN": 0.06, "PBEsol": 0.05}, "parts_of_PBEsol's_change_eV": {"initial_state": 0.1, "final_state": -0.05}, "size_check_eV": 0.02}], "near_atoms_angstrom": {"Si148": [0.85, -0.43, 0.78], "Si2": [-0.75, -0.46, -1.11], "O218": [2.23, 0.14, 0.18], "O248": [0.64, 0.28, 2.25], "O246": [-1.8, 0.74, -1.56], "O210": [-1.59, -1.82, -0.72], "O230": [1.13, -2.03, 1.03], "O247": [0.13, -0.76, -2.47], "O231": [-2.75, 1.13, 1.39], "Si167": [-2.19, -2.58, 0.57], "O182": [-2.91, -1.46, 1.48], "Si163": [3.59, 0.1, -0.66], "Si156": [-0.12, 0.78, 3.61], "O204": [-1.04, -3.36, 1.42], "Si176": [0.53, -3.29, 1.85], "O237": [-1.02, 2.05, 3.19], "Si161": [0.7, -2.03, -3.31]}, "PBEsol's initial-state changes of the near atoms' lines, with no hole, eV": {"Si148 2p": -0.07, "Si2 2p": -0.1, "O218 1s": 0.09, "O248 1s": 0.08, "O246 1s": 0.05, "O210 1s": 0.05, "O230 1s": 0.04, "O247 1s": 0.02, "O231 1s": 0.1, "Si167 2p": -0.02, "O182 1s": 0.01, "Si163 2p": 0.04, "Si156 2p": 0.12, "O204 1s": -0.01, "Si176 2p": 0.03, "O237 1s": -0.03, "Si161 2p": 0.0}}], "agreement_of_the_functionals_on_the_changes": {"margin": 0.1, "all methods": {"on_each_atom's_sign": {"agree": 2, "disagree": 0, "too_close_to_tell": 1}, "on_each_pair's_order": {"agree": 2, "disagree": 0, "too_close_to_tell": 1}}, "r²SCAN against HSE06": {"on_each_atom's_sign": {"agree": 2, "disagree": 0, "too_close_to_tell": 1}, "on_each_pair's_order": {"agree": 2, "disagree": 0, "too_close_to_tell": 1}, "mean_difference": -0.04, "mean_absolute_difference_as_percent_of_the_mean_size": 9.1, "mean_absolute_difference_in_changes_between_atoms_as_percent_of_their_mean_size": 7.0}, "PBEsol against HSE06": {"on_each_atom's_sign": {"agree": 2, "disagree": 0, "too_close_to_tell": 1}, "on_each_pair's_order": {"agree": 2, "disagree": 0, "too_close_to_tell": 1}, "mean_difference": 0.0167, "mean_absolute_difference_as_percent_of_the_mean_size": 6.8, "mean_absolute_difference_in_changes_between_atoms_as_percent_of_their_mean_size": 8.5}}, "median minutes for one hole on 32 CPUs, with each functional starting from the last one's orbitals": {"PBEsol": 4.7, "r²SCAN": 5.4, "HSE06": 21.9}, "run_times": ["single points of the ground state in VASP, in PBEsol, then r²SCAN, then HSE06, 2 runs (256 to 257 atoms): 2,164 to 2,648 s each on 32 vCPUs (AMD EPYC).", "single points with a core hole in VASP, in PBEsol, then r²SCAN, then HSE06, 12 runs (256 to 257 atoms): 1,223 to 2,742 s each on 32 vCPUs (AMD EPYC, Intel Xeon)."]}